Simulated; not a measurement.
{"formula": "CoP2O7", "space_group": "P-1", "property": "orbital make-up of the electronic states", "method": {"name": "r²SCAN+U (U = 2.3 eV on Co), with Löwdin's projections of the states", "program": "our DFT code", "known_error": "In our tests on eleven compounds of Cr to Ni, VASP's U, which acts on other orbitals than our DFT code's, gave the d states 1 to 9 points more of the valence edge, in one made the lowest empty state another band's, and moved the d states' centre up by up to 0.4 eV and the anion's p down by up to 0.6 in the five where those were compared, while another choice of orbitals often changes a share by 10 to 60% of itself."}, "notes": ["Our DFT code projects the states on free atoms' orbitals, made orthogonal by Löwdin's method, and our own script averages over energy, so counts and shares are approximate.", "A shell's centre is the mean energy of the middle 80% of its filled states, over all its element's atoms, and its marks are the means around their 10% and 90% points. Its count includes its share of the bonds, so a formally empty shell has one too.", "What a shell has below the lowest energy that is counted, as in the 2s bands of N, O and F, is left out, so its count can be short.", "Energies are from the valence-band top, and states are counted down to −12 eV. A shell may have gaps between its marks, so its centre is a mean and needn't be a level. Weight in a distant band can pull a mark far out, and the centre too.", "The U lowers the filled states of the shell that it acts on and raises the empty ones, so these figures depend on its size.", "The shares of the highest filled and the lowest empty state are means over any states that are degenerate with them. Those within 0.3 eV can differ, since a flatter band nearby can outweigh that state.", "The rest of the states lies in shells that aren't named, such as most elements' outer s, or in no orbital, as between the atoms. Most metals' empty p shells aren't projected on, so their neighbours' counts and shares take in part of that weight.", "The remaining notes are on the crystal's structure and ground state.", "In our tests on oxides, the gap in r²SCAN with a U missed measured ones by 0.5 eV on average, and was about as often too wide as too narrow.", "r²SCAN+U can choose the wrong magnetic order, or give one to a crystal that really has none."], "caution": "The crystal's structure or ground state is in some doubt; see the notes after the results.", "structure": {"cell": {"a": 4.607, "b": 6.686, "c": 7.665, "alpha": 91.28, "beta": 92.78, "gamma": 105.55}, "sites": [["Co", "1a", 0, 0, 0], ["Co", "1h", 0.5, 0.5, 0.5], ["P", "2i", 0.0268, 0.6381, 0.2622], ["P", "2i", 0.3902, 0.7577, 0.81], ["O", "2i", 0.142, 0.3323, 0.5771], ["O", "2i", 0.1395, 0.8312, 0.1598], ["O", "2i", 0.1934, 0.5351, 0.8647], ["O", "2i", 0.2, 0.9126, 0.8205], ["O", "2i", 0.3022, 0.5563, 0.302], ["O", "2i", 0.3409, 0.21, 0.0575], ["O", "2i", 0.4559, 0.7412, 0.6183]], "relaxed_in": "r²SCAN+U (U = 2.3 eV on Co)", "starting_structure": "a calculated one from the Open Quantum Materials Database"}, "values": {"filled_shells": {"Co 3d": {"electrons_per_atom": 6.9, "centre_eV": -3.73, "lower_mark_eV": -6.4, "upper_mark_eV": -1.0}, "P 3p": {"electrons_per_atom": 1.1, "centre_eV": -5.41, "lower_mark_eV": -8.7, "upper_mark_eV": -2.1}, "O 2p": {"electrons_per_atom": 4.9, "centre_eV": -3.09, "lower_mark_eV": -7.1, "upper_mark_eV": -0.6}}, "shares_within_0.3_eV_of_the_valence_band_top_percent": {"O 2p": 92, "Co 3d": 7, "the rest": 1}, "shares_within_0.3_eV_of_the_conduction_band_bottom_percent": {"Co 3d": 70, "O 2p": 26, "P 3p": 2, "the rest": 3}, "shares_of_the_highest_filled_state_percent": {"O 2p": 95, "Co 3d": 4, "the rest": 1}, "shares_of_the_lowest_empty_state_percent": {"Co 3d": 77, "O 2p": 20, "P 3p": 1, "the rest": 2}}, "ground_state": {"method": "r²SCAN+U", "program": "our DFT code", "energy_above_hull_meV_per_atom": 112, "magnetic_order": "antiferromagnetic"}, "notes_on_the_results": {"notes": ["The remaining notes are on the crystal's structure and ground state.", "The electrons with a U may settle in several states, and this is the lowest that a search found in this cell."]}, "run_times": {"this_property": ["Our DFT code, r²SCAN+U single point with density of states (40 atoms, 54 k-points, 468-point k-mesh for the density of states, spin-polarised): 6.6 min on 16 vCPUs (AMD EPYC)."]}}